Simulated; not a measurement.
{"formula": "Na2CaCoO4", "space_group": "I-4", "property": "refractive index and optical absorption", "method": {"name": "r²SCAN+U by independent particles, moved to HSE06's gap, without excitons, local fields, phonons or spin–orbit coupling", "program": "dft", "known_error": "We have no test on magnets, and in our tests on 54 other crystals with direct gaps over 1.2 eV, it missed the refractive index measured below the gap by 3% on average."}, "notes": ["In a magnet one shift for all transitions is crude, and those within an ion's own shell, which colour many such crystals, are missing.", "The onsets share the error of HSE06's gap. In our tests on 44 magnetic insulators of 3d metals, HSE06 missed the measured gap, mostly an edge of absorption, by 0.7 eV on average, and was usually too wide.", "The remaining notes are on the crystal's structure and ground state.", "In our tests on oxides, the gap in r²SCAN with a U missed measured ones by 0.5 eV on average, and was about as often too wide as too narrow.", "r²SCAN+U can choose the wrong magnetic order, or give one to a crystal that really has none."], "structure": {"cell": {"a": 5.578, "c": 6.525}, "sites": [["Na", "2a", 0, 0, 0], ["Na", "2c", 0, 0.5, 0.25], ["Ca", "2b", 0, 0, 0.5], ["Co", "2d", 0, 0.5, 0.75], ["O", "8g", 0.2172, 0.2803, 0.684]], "relaxed_in": "r²SCAN+U (U = 2.3 eV on Co)", "starting_structure": "a calculated one from the Alexandria database"}, "values": {"refractive_index_at_long_wavelengths": 2.0, "electronic_permittivity": 4.0, "refractive_index_at_589_nm": 2.13, "refractive_index_at_589_nm_by_polarisation": {"across c": 2.29, "along c": 1.79}, "birefringence_at_long_wavelengths": 0.4, "birefringence_at_589_nm": 0.503, "abbe_number": 8.2, "onset_of_direct_absorption_at_1_per_μm_eV": 2.91, "onset_above_band_gap_eV": 0.04, "onset_of_direct_absorption_at_10_per_μm_eV": 3.31, "direct_absorption_at_589_nm_per_μm": 0, "efficiency_of_an_ideal_solar_cell_0.5_μm_thick_by_direct_absorption_percent": 5.0}, "ground_state": {"method": "r²SCAN+U", "program": "dft", "energy_above_hull_meV_per_atom": 95, "magnetic_order": "antiferromagnetic"}, "notes_on_the_results": {"notes": ["Every transition is moved up by 1.28 eV, which makes the least direct gap 2.87 eV, as in HSE06. That is also its band gap.", "The transition across r²SCAN+U's least direct gap is forbidden or nearly so: its Kane energy 2|p|²/m is under 0.01 eV. The first transition at that point whose mean Kane energy is 1 eV or more lies 2.80 eV higher.", "The polarisations' onsets lie close together: their spread, from where one reaches 1 per μm to where all do, is 0.06 eV.", "Up to 10 eV, the mean ε₂, smoothed by 0.1 eV, has peaks of 4.7 at 3.6 eV, 4.6 at 5.8 eV, 2.9 at 7.0 eV and 1.5 at 7.9 eV.", "Sunlight (AM1.5G) offers 2.6 mA/cm² above the band gap of 2.87 eV, of which a film 500 nm thick on a mirror, with no reflection at its front, absorbs 2.1. With only the radiative loss of a perfect absorber with that gap, a film's efficiency would be 5.0%."]}, "run_times": {"this_property": ["HSE06 single point with band energies (32 atoms, 16 k-points, bands at 2 k-points, spin-polarised): 2.5 min on 16 vCPUs (Intel Xeon).", "r²SCAN+U single point with independent-particle optics (32 atoms, 128 k-points, 268 bands, k·p interpolation between the k-points, spin-polarised): 3.6 min on 16 vCPUs (Intel Xeon).", "r²SCAN+U single point with independent-particle optics (32 atoms, 128 k-points, 1 k-point for the optics, 85 empty bands, spin-polarised): 99 s on 16 vCPUs (Intel Xeon).", "Together these used 2.0 vCPU-hours."]}}